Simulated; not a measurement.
{"formula": "Sc5MnCu4", "space_group": "P4/mmm", "property": "Bader charges", "method": {"name": "r²SCAN, with Bader's analysis of the density", "program": "our DFT code", "known_error": "In our tests on over 100 crystals, our DFT code's and VASP's mean charges of an element differed by 0.01 e in the median, and by about 0.3 e at most, in perchlorates, where our DFT code's match a calculation with all the electrons."}, "notes": ["Sites are numbered by element in the order of the structure's list, and are given only where an element's atoms differ by 0.05 e or more.", "A Bader charge is not an oxidation state: in a salt it's usually smaller, and in an alloy it also counts how the atoms share the space.", "Our own script averages the atoms' charges, and gives any maximum of the density on a bond between two like atoms of a non-metal or metalloid to those atoms.", "Electrons between the atoms, as in an electride, count as an atom's unless the density has a maximum there.", "The remaining notes are on the crystal's structure and ground state.", "r²SCAN can give a metal moments that are too large, or that the real one lacks, and can choose the wrong order."], "caution": "The crystal's structure or ground state is in some doubt; see the notes after the results.", "structure": {"cell": {"a": 3.232, "c": 16.703}, "sites": [["Sc", "1a", 0, 0, 0], ["Sc", "2g", 0, 0, 0.1944], ["Sc", "2g", 0, 0, 0.3889], ["Mn", "1d", 0.5, 0.5, 0.5], ["Cu", "2h", 0.5, 0.5, 0.0957], ["Cu", "2h", 0.5, 0.5, 0.2934]], "relaxed_in": "r²SCAN", "starting_structure": "a calculated one from the Alexandria database"}, "values": {"mean_charges_e": {"Sc": 1.46, "Mn": -1.22, "Cu": -1.51}, "charges_of_unlike_sites_e": {"Sc1": 1.49, "Sc2": 1.5, "Sc3": 1.4}, "mean_basin_volumes_Å3": {"Sc": 11.8, "Mn": 25.2, "Cu": 22.5}}, "ground_state": {"method": "r²SCAN", "program": "our DFT code", "energy_above_hull_meV_per_atom": 24, "magnetic_order": "antiferromagnetic"}, "notes_on_the_results": {"notes": ["The remaining notes are on the crystal's structure and ground state.", "In its magnetic order, a distortion strains the crystal by up to 0.7%, which is averaged out in the structure that is given."]}, "run_times": {"this_property": ["Our DFT code, r²SCAN single point with Bader charges (20 atoms, 264 k-points, spin-polarised): 52 s on 16 vCPUs (AMD EPYC)."]}}